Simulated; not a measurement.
{"formula": "MoNi6Cu", "space_group": "P4/mmm", "property": "optical response and colour of a metal", "method": {"name": "r²SCAN", "program": "dft", "known_error": "In our tests on 21 metals, its reflectance near 633 nm missed the measured one by 4 percentage points in the median, but by 19 to 28 in copper, TiN and AuAl₂, and in an earlier test by 38 in VN."}, "notes": ["The spectrum is that of independent particles, without local fields or spin–orbit coupling. The free electrons' damping isn't calculated, but taken as 0.1 eV. The transitions between bands are smeared by 0.1 eV, and their lifetimes, which would smooth peaks and dips, are left out.", "A reflectance is a flat surface's at normal incidence, and the colour is that of its mirror reflection in daylight. They and ε are means over polarisations. The film is free-standing and has that mean ε, and the sunlight is AM1.5G. The sphere is far smaller than the wavelength, and a value for a range is a mean over photon energy.", "These are the figures of the magnetic order that is given, and can change much with that order. The plasma energy and colour can be far off if the moments are false.", "The lowest plasmon is taken as the first energy at which ε₁ rises through zero with an ε₂ under 2, or under 5 if that zero is sharp."], "caution": "The crystal's structure or ground state is in some doubt; see the notes after the results.", "structure": {"cell": {"a": 3.569, "c": 6.973}, "sites": [["Mo", "1a", 0, 0, 0], ["Ni", "1c", 0.5, 0.5, 0], ["Ni", "1d", 0.5, 0.5, 0.5], ["Ni", "4i", 0, 0.5, 0.2516], ["Cu", "1b", 0, 0, 0.5]], "relaxed_in": "r²SCAN", "starting_structure": "a calculated one from the Alexandria database"}, "values": {"unscreened_plasma_energy_of_free_electrons_eV": 2.79, "least_unscreened_plasma_energy_over_polarisations_eV": 2.16, "polarisation_of_plasmon_and_onset": "across c", "lowest_plasmon_eV": null, "interband_onset_eV": null, "reflectance_percent": {"450 nm": 68, "550 nm": 69, "633 nm": 70, "650 nm": 70}, "permittivity_at_633_nm": {"ε1": -13, "ε2": 39}, "interband_ε2": {"0.5 eV": 82, "0.75 eV": 89, "1 eV": 72, "1.25 eV": 73, "1.5 eV": 61, "2 eV": 37, "3 eV": 16, "5 eV": 6.2}, "plasmonic_quality_−ε1/ε2_at_633_nm": 0.34, "colour_CIELAB": {"L*": 87, "a*": -1, "b*": 1, "C*": 1}, "sunlight_absorbed_by_an_opaque_piece_percent": 30, "daylight_through_a_10_nm_film_percent": 11, "width_of_hyperbolic_range_eV": 0.0, "absorption_of_a_small_sphere_in_water_um2_per_um3": {"400 to 700 nm": 9.5, "700 to 1350 nm": 2.3}, "mean_interband_ε2_from_800_to_2500_nm": 77}, "ground_state": {"method": "r²SCAN", "program": "dft", "energy_above_hull_meV_per_atom": 20, "magnetic_order": "ferromagnetic", "kind_of_order_is_decided_in_this_method": false}, "notes_on_the_results": {"notes": ["The free electrons' plasma energy is 2.79 eV (3.1 across c and 2.2 along c). The plasmon is given for light polarised across c, where the crystal conducts best. That polarisation's ε₁ first rises through zero at 0.29 eV, but with an ε₂ of 84 that is too damped to count as a plasmon. That polarisation has no plasmon up to 24 eV.", "Up to 8 eV, the mean ε₂ of the transitions between bands has local peaks of 90 at 0.7 eV and 5.8 at 6.3 eV. For light polarised across c, the ε₂ of the transitions between bands is already over 1 at 0.3 eV, the lowest energy that is looked at, so no onset is given.", "The absorption of a small sphere of it in water has no strong, clear peak between 0.5 and 5 eV, but rises to 81 μm² per μm³ by 5 eV. The sphere's plasmon needs ε₁ near −3.5 and a small ε₂.", "The remaining notes are on the crystal's structure and ground state.", "The magnetic order is undecided, since the lowest states are too close to rank with confidence. DFT often gives a metal weak moments that the real one lacks, so this one's may not be real."]}, "run_times": {"this_property": ["r²SCAN single point with independent-particle optics (8 atoms, 1,024 k-points, 138 bands, k·p interpolation between the k-points, spin-polarised): 4.6 min on 4 vCPUs (AMD EPYC)."]}}